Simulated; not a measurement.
{"formula": "TiMn3Co4", "space_group": "Im-3m", "property": "orbital make-up of the electronic states", "method": {"name": "r²SCAN, with Löwdin's projections of the states", "program": "our DFT code", "known_error": "In our tests on 61 crystals, our DFT code and VASP agreed within 0.05 eV on a centre and 1 point on a share nine times in ten, but another choice of orbitals often changes a share by 10 to 60% of itself, and typically moves a centre by 0.1 eV, or by 0.3 for an early metal's d and 0.7 for a metal's p."}, "notes": ["Our DFT code projects the states on free atoms' orbitals, made orthogonal by Löwdin's method, and our own script averages over energy, so counts and shares are approximate.", "A shell's centre is the mean energy of the middle 80% of its filled states, over all its element's atoms, and its marks are the means around their 10% and 90% points. Its count includes its share of the bonds, so a formally empty shell has one too.", "Energies are from the Fermi level, and states are counted down to −12 eV, or −17 for Ti 3d. A shell may have gaps between its marks, so its centre is a mean and needn't be a level. Weight in a distant band can pull a mark far out, and the centre too.", "Densities of states are of both spins, and are converged to about 5%, except beside narrow peaks and in dips. Those at the Fermi level are averaged over about 0.1 eV, so beside a steep edge they take in its tail.", "The rest of the states lies in shells that aren't named, such as most elements' outer s, or in no orbital, as between the atoms. Most metals' empty p shells aren't projected on, so their neighbours' counts and shares take in part of that weight.", "The remaining notes are on the crystal's structure and ground state.", "r²SCAN puts the magnetic metals Cr, Fe and Co too low in energy beside many of their compounds, so one that has been made can seem unstable, most of all where that element is among its competing phases.", "r²SCAN can give a metal moments that are too large, or that the real one lacks, and can choose the wrong order.", "r²SCAN's large moments on Mn made several metals' volumes over 5% too large in our tests."], "structure": {"cell": {"a": 5.766}, "sites": [["Ti", "2a", 0, 0, 0], ["Mn", "6b", 0, 0.5, 0.5], ["Co", "8c", 0.25, 0.25, 0.25]], "relaxed_in": "r²SCAN", "starting_structure": "a calculated one from the Alexandria database"}, "values": {"filled_shells": {"Ti 3d": {"electrons_per_atom": 3.0, "centre_eV": -2.45, "lower_mark_eV": -4.2, "upper_mark_eV": -1.2}, "Mn 3d": {"electrons_per_atom": 5.7, "centre_eV": -2.17, "lower_mark_eV": -4.1, "upper_mark_eV": -0.7}, "Co 3d": {"electrons_per_atom": 7.9, "centre_eV": -1.94, "lower_mark_eV": -3.8, "upper_mark_eV": -0.7}}, "states_at_the_fermi_level_per_eV_per_atom": 0.48, "mean_states_per_eV_per_atom_in_ranges_from_the_fermi_level": {"−1.5 to 0 eV": 1.81, "−0.3 to 0 eV": 0.56, "0 to 0.3 eV": 0.38, "0 to 1.5 eV": 0.29}, "shares_at_the_fermi_level_percent": {"Co 3d": 39, "Mn 3d": 39, "Ti 3d": 4, "the rest": 19}, "states_at_the_fermi_level_per_eV_per_atom_of_its_element": {"Ti 3d": 0.15, "Mn 3d": 0.49, "Co 3d": 0.37}}, "ground_state": {"method": "r²SCAN", "program": "our DFT code", "energy_above_hull_meV_per_atom": 6, "magnetic_order": "ferrimagnetic"}, "notes_on_the_results": {"notes": ["Within 1.5 eV of the Fermi level the density of states, per eV and atom and averaged over about 0.1 eV, is highest (3.23) at −1.45 eV. It stays above half of that from −1.78 to −0.68 eV, which reaches beyond those 1.5 eV. Within 1.5 eV of the Fermi level it is lowest (0.18) at +1.10 eV."]}, "run_times": {"this_property": ["Our DFT code, r²SCAN single point with density of states (8 atoms, 9×9×9 k-mesh, 16×16×16 k-mesh for the density of states, spin-polarised): 21 s on 16 vCPUs (AMD EPYC)."]}}